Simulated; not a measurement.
{"formula": "Mg3Au2", "space_group": "I4/mmm", "property": "Bader charges", "method": {"name": "r²SCAN, with Bader's analysis of the density", "program": "our DFT code", "known_error": "In our tests on over 100 crystals, our DFT code's and VASP's mean charges of an element differed by 0.01 e in the median, and by about 0.3 e at most, in perchlorates, where our DFT code's match a calculation with all the electrons."}, "notes": ["Sites are numbered by element in the order of the structure's list, and are given only where an element's atoms differ by 0.05 e or more.", "A Bader charge is not an oxidation state: in a salt it's usually smaller, and in an alloy it also counts how the atoms share the space.", "Our own script averages the atoms' charges, and gives any maximum of the density on a bond between two like atoms of a non-metal or metalloid to those atoms.", "Electrons between the atoms, as in an electride, count as an atom's unless the density has a maximum there.", "The values leave out spin–orbit coupling."], "caution": "The crystal's structure or ground state is in some doubt; see the notes after the results.", "structure": {"cell": {"a": 3.397, "c": 15.782}, "sites": [["Mg", "2a", 0, 0, 0], ["Mg", "4e", 0, 0, 0.19], ["Au", "4e", 0, 0, 0.3979]], "relaxed_in": "r²SCAN", "starting_structure": "a calculated one from the Alexandria database"}, "values": {"mean_charges_e": {"Mg": 1.54, "Au": -2.3}, "charges_of_unlike_sites_e": {"Mg1": 1.61, "Mg2": 1.5}, "mean_basin_volumes_Å3": {"Mg": 6.5, "Au": 35.7}}, "ground_state": {"method": "r²SCAN", "program": "our DFT code", "energy_above_hull_meV_per_atom": 47, "magnetic_order": "none"}, "notes_on_the_results": {"notes": ["The remaining notes are on the crystal's structure and ground state.", "Another structure of this formula, one from Alexandria in space group P-3m1, lies 34 meV per atom below the crystal."]}, "run_times": {"this_property": ["Our DFT code, r²SCAN single point with Bader charges (5 atoms, 1,125 k-points): 19 s on 4 vCPUs (Intel Xeon)."]}}